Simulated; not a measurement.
{"formula": "Ge2Sb2Te5", "space_group": "P-3m1", "property": "Seebeck coefficient against doping and temperature", "of": {"carriers": "electrons"}, "method": {"name": "Boltzmann equation at a constant relaxation time, on r²SCAN's bands with spin–orbit coupling and without rVV10", "program": "The DFT code and BoltzTraP2 26.3.1", "known_error": "In our tests on six undoped semimetals at 300 K, it had the wrong sign in four, and missed the measured coefficients by 9 to 177 μV/K. In later tests with the DFT code on ScAs and WSi₂, whose bands overlap by over 1 eV, it had the right signs, and missed their small coefficients by up to 7 μV/K. In our tests on 18 doped crystals with gaps under 1 eV in r²SCAN, it missed 76 measured coefficients by 24 μV/K in the median, and nine in ten by under 100. Our checks add no k-points between the lines that a note describes, so a value can occasionally be off by several times what they show, above all where many bands cross near an edge, as in a supercell."}, "notes": ["The undoped values hang on the gap, and the coefficient above all on the assumption that electrons and holes have the same relaxation time.", "Each mass is that of one parabolic band with as many electrons and the same conductivity or Seebeck coefficient. Those are of the electrons alone, and count the undoped crystal's own among them.", "The values without an axis are for grains of all orientations side by side.", "While one sign of carrier conducts, the coefficient depends on how the relaxation time changes with energy, and not on its length. The second set of values has scattering in proportion to the density of states, which in doped crystals missed measurements by more, nearly always falling short, and sometimes had the wrong sign.", "Doping only moves the Fermi level in the static crystal's bands, which is crude at 10²¹ per cm³. Phonon drag and polarons are left out, and whether the crystal can be so doped or so heated isn't calculated.", "The remaining notes are on the crystal's structure and ground state.", "A crystal with this formula and space group has been made, but this one began from another, predicted structure, and needn't have the same arrangement of atoms.", "Without spin–orbit coupling, a narrow gap in r²SCAN+rVV10 of a compound of Sb, Te, Hg or Tl can be too wide as well as too narrow.", "With spin–orbit coupling a gap in r²SCAN+rVV10 is usually too narrow, so it needn't be nearer the real one than the gap without."], "caution": "Some of these results are doubtful; see the notes after them.", "values": {"net_doping_per_cm3": [1e+18, 1e+19, 1e+20, 1e+21], "seebeck_coefficient_microvolt_per_K": {"300 K": [null, -152, -77, -62], "600 K": [62, -124, -164, -106], "900 K": [55, 0, -208, -138]}, "seebeck_coefficient_with_scattering_by_density_of_states_microvolt_per_K": {"300 K": [null, null, -26, 7], "600 K": [34, 22, null, -1], "900 K": [26, 25, null, -11]}, "seebeck_coefficient_by_axis_microvolt_per_K": {"a": {"300 K": [null, -150, -75, -56], "600 K": [46, -128, -157, -94], "900 K": [37, -14, -197, -124]}, "c": {"300 K": [null, -185, -102, -97], "600 K": [239, -65, -246, null], "900 K": [163, null, -288, null]}}, "conductivity_over_relaxation_time_1e18_per_ohm_m_s": {"300 K": [0.29, 1.4, 7.8, 76], "600 K": [1.3, 1.5, 7.9, 70], "900 K": [4.2, 4.1, 8.2, 64]}, "conductivity_over_relaxation_time_by_axis_1e18_per_ohm_m_s": {"a": {"300 K": [null, 2.0, 11, 95], "600 K": [1.8, 2.1, 11, 86], "900 K": [5.4, 5.3, 11, 76]}, "c": {"300 K": [null, 0.18, 1.4, 38], "600 K": [0.32, 0.3, 1.9, null], "900 K": [1.8, 1.6, 2.9, null]}}, "undoped_seebeck_coefficient_microvolt_per_K": {"300 K": 51, "600 K": 88, "900 K": 61}, "undoped_seebeck_coefficient_with_scattering_by_density_of_states_microvolt_per_K": {"300 K": null, "600 K": null, "900 K": 26}, "undoped_seebeck_coefficient_by_axis_microvolt_per_K": {"a": {"300 K": null, "600 K": 71, "900 K": 42}, "c": {"300 K": null, "600 K": 270, "900 K": 170}}, "undoped_conductivity_over_relaxation_time_1e18_per_ohm_m_s": {"300 K": null, "600 K": 1.3, "900 K": 4.2}, "undoped_conductivity_over_relaxation_time_by_axis_1e18_per_ohm_m_s": {"a": {"300 K": null, "600 K": 1.8, "900 K": 5.4}, "c": {"300 K": null, "600 K": 0.33, "900 K": 1.8}}, "undoped_carriers_of_each_sign_per_cm3": {"300 K": 3.4e+17, "600 K": 4.8e+18, "900 K": 2.1e+19}, "fermi_level_above_the_conduction_band_bottom_eV": {"300 K": [0.0, 0.07, 0.19, 0.45], "600 K": [-0.03, 0.02, 0.17, 0.42], "900 K": [-0.02, -0.01, 0.12, 0.38]}, "conductivity_mass_in_electron_masses": {"300 K": [0.13, 0.2, 0.36, 0.37], "600 K": [0.26, 0.28, 0.36, 0.4], "900 K": [0.35, 0.35, 0.38, 0.44]}, "seebeck_mass_in_electron_masses": {"300 K": [null, 0.29, 0.57, 2.1], "600 K": [0.43, 0.47, 0.76, 1.9], "900 K": [0.83, 0.85, 1.0, 1.8]}, "highest_power_factor_over_relaxation_time_1e10_W_per_m_K2_s": {"300 K": null, "600 K": 78, "900 K": 120}, "doping_at_that_power_factor_per_cm3": {"300 K": null, "600 K": 1e+21, "900 K": 1e+21}, "seebeck_coefficient_at_that_power_factor_microvolt_per_K": {"300 K": null, "600 K": -106, "900 K": -138}, "with_a_coefficient_of_at_least_100_microvolt_per_K": {"highest_power_factor_over_relaxation_time_1e10_W_per_m_K2_s": {"300 K": null}, "doping_at_that_power_factor_per_cm3": {"300 K": null}, "seebeck_coefficient_at_that_power_factor_microvolt_per_K": {"300 K": null}}, "gap_of_these_bands_eV": 0.04}, "structure": {"cell": {"a": 4.246, "c": 17.214}, "sites": [["Ge", "2d", "1/3", "2/3", 0.0993], ["Sb", "2c", 0, 0, 0.3134], ["Te", "1a", 0, 0, 0], ["Te", "2d", "1/3", "2/3", 0.4126], ["Te", "2d", "1/3", "2/3", 0.8038]], "relaxed_in": "r²SCAN+rVV10", "starting_structure": "a calculated one from the Materials Project"}, "ground_state": {"method": "r²SCAN+rVV10", "program": "dft", "energy_above_hull_meV_per_atom": 17, "magnetic_order": "none"}, "notes_on_the_results": {"notes": ["The undoped crystal's own electrons and holes change the coefficient by 10 μV/K or more up to 10¹⁸ per cm³ at 300 K, up to 10¹⁹ at 600 K and up to 10²⁰ at 900 K, and the second set's often at heavier doping and lower temperature too. Those values, of which some even have their sign reversed, hang on the gap, and on giving electrons and holes the same relaxation time. r²SCAN usually makes a gap too narrow. HSE06 gives these bands a gap of 0.25 eV.", "The bands have a gap of 0.04 eV, against a gap of 0.31 eV without spin–orbit coupling. A narrow gap or an overlap can change much with the method, and these results with it.", "The sums count the calculated bands' states within 1.2 eV of the band edges, with BoltzTraP2's limit on the Fermi function's argument (fd._FD_XMAX) set to 60. For the second set, our script finds the mean squared velocity at each energy in bins of 0.005 meV, on up to eight randomly shifted k-meshes.", "BoltzTraP2 interpolated the bands from 1,474 k-points that symmetry leaves distinct, and misses further points near the edges by about 3 meV. The crystal's lattice planes lie up to 17.2 Å apart, so each k-point near a band edge was put on a line of 16 across the zone, at right angles to those planes. As a check, the sums were repeated with lines of half as many, and with a Fourier series that is smoother from one line to the next, and on a coarser mesh of the interpolated bands, each time with other random shifts. That changes the given tables of Seebeck coefficients and conductivities by 5% or less, with a coefficient's size taken as at least 86 μV/K and at most 500. Any that it changes by over 5%, or doesn't give, is null, as is an axis's coefficient wherever its conductivity is. So is any mass or power factor that rests on one, or itself changes by over 10%, or whose best doping isn't settled.", "The highest power factor is sought among the dopings of 10¹⁷ to 10²¹ per cm³ that give the coefficient the carriers' own sign, and leave the Fermi level within 0.5 eV of the gap. At 600 and 900 K it is still rising at one of those limits."]}, "run_times": {"this_property": ["r²SCAN single point, 2 runs (9 atoms): 8 s (36 k-points) and 10 s (225 k-points) on 4 vCPUs (AMD EPYC).", "r²SCAN single point with band energies (9 atoms, 144 k-points, bands at 95 k-points): 9 s on 16 vCPUs (AMD EPYC).", "r²SCAN single point with band energies, 4 runs (9 atoms, 144 k-points): from 9 s (bands at 15 k-points) to 13 s (bands at 60 k-points) on 4 vCPUs (AMD EPYC), summing to 40 s.", "r²SCAN+SOC single point with band energies, 10 runs (9 atoms, 98 k-points): from 16 s (bands at 28 k-points) to 2.5 min (bands at 219 k-points) on 16 vCPUs, summing to 10 min.", "BoltzTraP2, band interpolation and Boltzmann transport, 4 runs (9 atoms, 10 bands): from 43 s (746 irreducible k-points) to 1.7 min (1,474 irreducible k-points) on 4 vCPUs (AMD EPYC), summing to 4.3 min.", "Together these used 3.2 vCPU-hours."]}}